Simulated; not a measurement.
{"formula": "Zr3O", "space_group": "R-3c", "property": "lattice thermal conductivity", "of": {"temperature_K": 600}, "method": {"name": "the phonons' Boltzmann equation with three-phonon, four-phonon and isotope scattering but none by electrons, and wave-like tunnelling between branches, on forces from r²SCAN", "program": "The DFT code, phono3py 4.13 and FourPhonon 1.3, with our own scripts for the force constants", "known_error": "In our test on six metals, against the lattice's part in published calculations that have the electrons' scattering, three came within 15% and three were about 2 to 4 times too high, and four carbides and nitrides that we checked for their high values were 4 to 9 times too high."}, "notes": ["The conductivity is a mean over directions, for the perfect lattice as it is at 0 K, whether or not that survives to this temperature.", "The force constants were fitted to the forces in 108 randomly displaced supercells, without the long-range forces of Born charges, which need a gap.", "In r²SCAN the crystal has no gap, or one of under 0.1 eV. Heat that electrons carry, which is most of a good metal's, is left out, and so is their scattering of phonons. In our test, InAs, InSb and black phosphorus, whose calculated gaps are under 0.1 eV, came within 13% of their measured conductivities. Cu, TiC and θ-TaN came within 15% of the lattice's part in published calculations that have that scattering, but W was 4 times as high. Al was about 2 to 3.5 times as high as published even without it.", "The strongest bonds set the cubic forces' share, which says little of a loosely held atom.", "The carriers' medians are weighted by the heat that each mode carries, and that of the free path needn't be the product of the other two. These medians follow whichever modes still carry the heat, so more scattering can raise them.", "Branches are counted from the lowest at each wavevector.", "The phonons' mesh has 1,089 wavevectors, and a listed mode's share of the heat is that of all its equivalent wavevectors together. The modes nearest Γ also stand for the longer waves that the mesh misses, so their shares, and those of the lowest frequencies, depend on the mesh.", "Tunnelling between branches is in the conductivity, and is left out of the shares of the heat and of the medians. Tunnelling isn't calculated again for any figure in grains, with one isotope or without four-phonon scattering.", "The grains' walls are taken to scatter every phonon.", "The heat capacity and the diffusivity too are the vibrations' alone.", "The supercells' electrons are smeared by 0.2 eV, which weakens any anomaly that comes from the Fermi surface.", "Wavevectors q are in the reciprocal axes of the conventional cell."], "caution": "Some of these results are doubtful; see the notes after them.", "structure": {"cell": {"a": 5.656, "c": 15.581}, "sites": [["Zr", "18e", 0.3419, 0, 0.25], ["O", "6b", 0, 0, 0]], "relaxed_in": "r²SCAN", "starting_structure": "a measured one from the Crystallography Open Database"}, "values": {"conductivity_W_per_m_K": 8.2, "conductivity_by_axis_W_per_m_K": {"a": 7.7, "b": 7.7, "c": 9.3}, "isotopically_pure_conductivity_W_per_m_K": 8.7, "conductivity_in_100_nm_grains_W_per_m_K": 6.4, "lattice_thermal_diffusivity_mm2_per_s": 3.7, "isochoric_heat_capacity_MJ_per_m3_K": 2.23, "heat_carriers": {"median_free_path_nm": 19, "median_speed_km_per_s": 2.6, "median_lifetime_ps": 7.9, "percent_of_heat_capacity_that_carries_half_the_heat": 4.5}, "frequency_below_which_heat_is_carried_cm-1": {"50%": 97, "90%": 162}, "percent_of_heat_by_frequency_cm-1": {"0 to 40": 12, "40 to 60": 13, "60 to 80": 11, "80 to 100": 17, "100 to 120": 12, "120 to 140": 12, "140 to 160": 12, "160 to 180": 6, "over 180": 5}, "percent_of_heat_by_branch": {"1": 19, "2": 22, "3": 23, "4": 5, "5": 7, "6": 5, "7 to 24": 19}, "modes_that_carry_the_most_heat": [{"branch": 3, "at": "q = (1/11, 0, 0)", "equivalent_wavevectors": 6, "frequency_cm-1": 35, "speed_km_per_s": 5.6, "lifetime_ps": 33, "percent_of_heat": 3.3}, {"branch": 3, "at": "q = (0, 1/11, 1/3)", "equivalent_wavevectors": 6, "frequency_cm-1": 57, "speed_km_per_s": 5.8, "lifetime_ps": 18, "percent_of_heat": 1.9}, {"branch": 3, "at": "q = (1/11, 0, 1/3)", "equivalent_wavevectors": 6, "frequency_cm-1": 53, "speed_km_per_s": 5.5, "lifetime_ps": 18, "percent_of_heat": 1.7}, {"branch": 2, "at": "q = (1/11, 0, 0)", "equivalent_wavevectors": 6, "frequency_cm-1": 21, "speed_km_per_s": 3.5, "lifetime_ps": 37, "percent_of_heat": 1.5}, {"branch": 3, "at": "q = (1/11, 1/11, 1/3)", "equivalent_wavevectors": 12, "frequency_cm-1": 73, "speed_km_per_s": 5.3, "lifetime_ps": 10.0, "percent_of_heat": 1.4}, {"branch": 3, "at": "q = (0, 0, 1/3)", "equivalent_wavevectors": 2, "frequency_cm-1": 41, "speed_km_per_s": 5.8, "lifetime_ps": 23, "percent_of_heat": 1.1}, {"branch": 2, "at": "q = (1/11, 0, 1/3)", "equivalent_wavevectors": 6, "frequency_cm-1": 33, "speed_km_per_s": 3.4, "lifetime_ps": 28, "percent_of_heat": 1.1}, {"branch": 3, "at": "q = (1/11, 1/11, 2/3)", "equivalent_wavevectors": 12, "frequency_cm-1": 99, "speed_km_per_s": 4.7, "lifetime_ps": 9.5, "percent_of_heat": 1.0}], "heat_capacity_weighted_anharmonic_linewidth_percent_of_frequency": 1.4, "cubic_forces_at_classical_thermal_displacements_percent_of_harmonic": 19, "four_phonon_percent_of_heat_carrying_phonons_scattering": 8, "tunnelling_percent_of_conductivity": 2}, "ground_state": {"method": "r²SCAN", "program": "dft", "energy_above_hull_meV_per_atom": 0, "magnetic_order": "none"}, "notes_on_the_results": {"notes": ["Its phonons live so long that scattering by electrons, which is left out, may well dominate. So the conductivity may be several times too high, and fall too fast with temperature.", "The conductivity would be 10% higher without four-phonon scattering, and 1% lower in the relaxation-time approximation.", "Our own correction for the longest sound waves, which phono3py's mesh samples poorly, gives 6% of the conductivity.", "A separate calculation of its harmonic spectrum, by frozen waves, found no imaginary mode at its own wavevectors."]}, "run_times": {"this_property": ["Drawing of randomly displaced supercells: 1 s on 4 vCPUs (AMD EPYC).", "r²SCAN single point, 112 runs: from 8 s (24 atoms, 36 k-points) to 89 s (40 atoms, 72 k-points) on 16 vCPUs, summing to 47 min.", "phono3py and FourPhonon, phonon Boltzmann transport with three-phonon scattering and randomly sampled four-phonon processes, after a fit of force constants to given forces (8 atoms, 1,089 three-phonon q-points): 2.6 min on 16 vCPUs (Intel Xeon).", "Together these used 13 vCPU-hours."]}}